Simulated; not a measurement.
{"formula": "Ca2AsI", "space_group": "R-3m", "property": "relaxed structure and formation energy", "method": {"name": "r²SCAN+rVV10", "program": "dft", "known_error": "On compounds with a large volume per atom in our tests, it missed measured formation enthalpies by 0.06 eV per atom and volumes by 1.7% on average. Its competing phases and elements may have used one too. Put on one zero, their energies agreed within 0.13 meV per atom in nine of ten, but about one magnetic run in fifty ended in another state."}, "notes": ["A learned potential took the relaxation's first steps, and DFT finished it. No distortion of lower symmetry was looked for, except any that an order of spins or orbitals brings, so the crystal may be unstable against one.", "The values with spin–orbit coupling rest on a further run, with no atom moved. All the others leave it out.", "The hull is built from a list of measured and predicted phases of these elements, in the same method. Most of those were relaxed by a learned potential and then loosely by DFT, which in a few left the potential's cell as it was.", "The formation energy is relative to fcc Ca, grey As and solid I₂.", "Our list of phases has no other structure of this formula, so none was compared.", "The gap in r²SCAN+rVV10 is typically 20 to 30% too narrow, by our tests."], "structure": {"cell": {"a": 4.361, "c": 22.166}, "sites": [["Ca", "6c", 0, 0, 0.2683], ["As", "3a", 0, 0, 0], ["I", "3b", 0, 0, 0.5]], "relaxed_in": "r²SCAN+rVV10", "before_relaxation": {"source": "a measured one from the Crystallography Open Database", "space_group": "R-3m", "cell": {"a": 4.397, "c": 22.29}, "sites": [["Ca", "6c", 0, 0, 0.2687], ["As", "3a", 0, 0, 0], ["I", "3b", 0, 0, 0.5]]}}, "values": {"formation_energy_eV_per_atom": -1.653, "energy_above_hull_meV_per_atom": 0, "cohesive_energy_eV_per_atom": 3.89, "band_gap_eV": 1.78, "gap_is_direct": false, "least_direct_gap_eV": 2.11, "density_g_per_cm3": 3.85, "volume_Å3_per_atom": 30.42, "magnetic_order": "none", "formation_energy_with_spin_orbit_eV_per_atom": -1.645, "band_gap_with_spin_orbit_eV": 1.7, "least_direct_gap_with_spin_orbit_eV": 2.08, "dimensions_of_bonding": 3, "is_polar": false, "nearest_neighbours_Å": {"Ca–As": 2.9, "Ca–I": 3.38}, "neighbours": {"Ca": "3 As at 2.90 Å and 3 I at 3.38 Å [CaAs₃I₃ octahedron, angles 80 to 97°]", "As": "6 Ca at 2.90 Å", "I": "6 Ca at 3.38 Å"}, "shortest_distances_of_other_pairs_Å": {"Ca–Ca": 3.83}, "lowest_mixture_of_other_formulas": [{"formula": "Ca8As5I", "space_group": "I-4", "share_of_atoms": 0.5, "formation_energy_eV_per_atom": -1.457, "structure_is_from": "Alexandria"}, {"formula": "Ca3AsI3", "space_group": "I4_132", "share_of_atoms": 0.5, "formation_energy_eV_per_atom": -1.765, "structure_is_from": "the Materials Project"}], "energy_above_that_mixture_meV_per_atom": -42}, "measured": ["Measured at an unlisted temperature: a = 4.397 Å and c = 22.290 Å (Hadenfeldt and Herdejürgen, Zeitschrift für anorganische und allgemeine Chemie 558, 35, 1988; COD 1538039). The relaxed volume is 2.2% smaller. In the measured cell, the relaxed fractional coordinates put every atom within 0.01 Å of its measured place.", "Measured: volume 31.10 Å³/atom (diffraction)."], "notes_on_the_results": {"notes": ["Through its 3 As and 3 I, Ca shares edges with 12 Ca, and corners with 6 Ca (Ca–As/I–Ca 180°).", "The relaxed crystal is itself among the listed phases, one from the Materials Project, and the Materials Project or the COD lists a sample in its space group.", "No moments survive from a start with parallel spins.", "The band gap is indirect, from Γ to the zone-boundary point k = (0, 0.5, 1). The least direct gap lies at the zone-boundary point k = (0, 0.5, 1). Here k is in the reciprocal axes of the conventional cell."]}, "run_times": {"relaxation_and_ground_state": ["r²SCAN+rVV10 single point, 3 runs (4 atoms): from 4 s (49 k-points) to 9 s (81 k-points, spin-polarised) on 4 vCPUs (Intel Xeon), summing to 20 s.", "r²SCAN+rVV10 relaxation (4 atoms, 81 k-points, 5 steps): 5 s on 4 vCPUs (Intel Xeon 6975P-C).", "r²SCAN+rVV10 single point with band energies, 2 runs (4 atoms, 81 k-points): 4 s (bands at 68 k-points) and 5 s (bands at 8 k-points) on 4 vCPUs.", "r²SCAN+rVV10+SOC single point with band energies (4 atoms, 49 k-points, bands at 10 k-points): 6 s on 4 vCPUs (Intel Xeon).", "Together these used 2.7 vCPU-minutes."]}}